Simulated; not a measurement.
{"formula": "KScSe4", "space_group": "P4/nbm", "property": "effective masses", "method": {"name": "r²SCAN+rVV10 without spin–orbit coupling or phonons, as the bare bands' conductivity masses, averaged over each edge's carriers at 300 K", "program": "The DFT code and BoltzTraP2 26.3.1"}, "notes": ["A carrier's mass is the harmonic mean over directions.", "The distance to the next band is the least at one k-point, among the states within 0.1 eV of the edge.", "Values are capped at 50 mₑ. A heavier mass is only rough, and the interpolation's noise can make it far too light.", "Coordinates of k are in the reciprocal axes of the conventional cell."], "caution": "Some of these results are doubtful; see the notes after them.", "structure": {"origin_choice": 2, "cell": {"a": 6.066, "c": 8.042}, "sites": [["K", "2a", 0.25, 0.25, 0], ["Sc", "2b", 0.25, 0.25, 0.5], ["Se", "8m", 0.11, 0.89, 0.2995]], "relaxed_in": "r²SCAN+rVV10", "starting_structure": "a calculated one, made by putting other elements into a structure from the Materials Project or the Crystallography Open Database and relaxing it with the learned potential PET-OMat"}, "values": {"electron_mass_mₑ": 0.66, "electron_masses_by_direction_mₑ": {"in the ab plane": 0.45, "along c": 7.3}, "electron_density_of_states_mass_mₑ": 2.9, "effective_density_of_conduction_states_at_300_K_per_cm3": 1.3e+20, "conduction_bottom_at": "near k = (0.29, 0.29, 0)", "distance_to_the_next_conduction_band_eV": 0.24, "hole_mass_mₑ": 0.44, "hole_masses_by_direction_mₑ": {"in the ab plane": 0.29, "along c": "over 50"}, "hole_density_of_states_mass_mₑ": 1.1, "effective_density_of_valence_states_at_300_K_per_cm3": 2.7e+19, "valence_top_at": "Γ", "distance_to_the_next_valence_band_eV": 0.87}, "ground_state": {"method": "r²SCAN+rVV10", "program": "dft", "energy_above_hull_meV_per_atom": 28, "magnetic_order": "none"}, "notes_on_the_results": {"notes": ["Holes, whose edge lies at Γ: 0.29 mₑ in the ab plane and 59 along c, with a harmonic mean of 0.44. Their density-of-states mass, with all bands and valleys, is 1.05 mₑ. At the edge's own wavevector, the next band lies 0.95 eV lower. Among the states within 0.1 eV of the edge, that vertical distance falls to about 0.87 eV.", "The gap of these bands, 0.45 eV, is well under HSE06's with spin–orbit coupling, 0.90, so a light band's mass is probably too light.", "The remaining notes are on the crystal's structure and ground state.", "In r²SCAN+rVV10, a gap as narrow as this crystal's is often half the real one, or less."], "on_the_method": {"known_error": "These bands' gap is far from HSE06's, which our tests don't cover, and a light band's mass can then be off by a factor of two or more."}}, "run_times": {"this_property": ["r²SCAN+rVV10 single point with band energies (12 atoms, 72 k-points, bands at 30 k-points): 21 s on 4 vCPUs (Intel Xeon).", "r²SCAN+rVV10 single point with band energies, 5 runs (12 atoms, 72 k-points): from 19 s (bands at 320 k-points) to 33 s (bands at 246 k-points) on 16 vCPUs (Intel Xeon), summing to 2.2 min.", "BoltzTraP2, band interpolation and Boltzmann transport (12 atoms, 5 bands, 718 irreducible k-points): 22 s on 4 vCPUs (AMD EPYC).", "Together these used 38 vCPU-minutes."]}}